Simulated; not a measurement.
{"material": "amorphous SiO₂/largely crystalline HfO₂ with an oxide layer of 75% Gd and 25% Ca", "family": "dipole layers between amorphous silica and largely crystalline hafnia", "design": {"dopant": "Gd", "codopant": "Ca", "share": 25}, "added_cations_1e14_per_cm2": {"Ca": 1.81, "Gd": 5.44}, "method": "Learned potentials made this structure. NEP89 quenched the two films, and PET-MAD relaxed them, and then, with every mass set to 25 u, melted the middle of the stack at 5000 K, held it at 3200 K for 4.5 ps, cooled it to 1400 K in 9 ps and then to 100 K, and relaxed it. r²SCAN in VASP at 420 eV (PAW, Γ point, dipole correction) then relaxed it for up to 12 steps, towards 0.12 eV/Å. Atoms tagged 0 stayed where the potentials put them, and those tagged 2 moved as one body. A threshold shift is the vacuum step of a blank, which is the same stack with a layer of HfO₂, less this stack's. The learned potential is poor for open 4f shells, so it melted Y in place of Gd, and only the DFT relaxation tells the two apart. There Gd is trivalent, with its 4f electrons held in the core, so their levels are left out of the gap. Our DFT code has no PAW file of Eu, Gd or Yb with 4f in the core, so VASP calculated these cells. The undoped ones are our DFT code's.", "check_against_measurements": "This method missed its check: for six elements, differences between mean shifts were 0.32 V off, where 0.25 was allowed and predicting no change gives 0.44. That supports a large change's direction, and not its size. The other quantities are unchecked. No measured shift was compared for Ca. Measured with Gd alone, in other stacks: about −0.35 V from a cap of unknown dose, though +0.11 V without the gate's silicon overlayer (Caraveo-Frescas et al., Applied Physics Letters, 2012).", "limits": "There is no silicon channel, gate metal or fixed charge, and the layer was put at the interface by hand. The potentials have no explicit long-range electrostatics. PET-MAD's energies favour large dipoles more than r²SCAN's do, so it probably exaggerates differences between layers. The slab's free faces can set its gap. The melt's height is fixed by an assumed volume for each oxide, which the added thickness mostly repeats.", "note": "This is one small glass. Its step scatters from glass to glass by 0.6 to 1.2 V, depending on the layer, so only the mean of many is a prediction. A state's shares are of its weight inside VASP's PAW spheres, and another division would give other shares.", "zero_of_the_shifts": "The blank only adds HfO₂ to HfO₂, which should shift nothing, yet its vacuum step lies 0.26 ± 0.05 V from that of the stack with no layer, for an unknown cause. So the zero of these shifts is unsure by about that much, and those from the blank were mostly more negative than the measured ones.", "threshold_shift_of_all_cells_V": {"mean": -0.67, "standard_error": 0.079, "cells": 127, "mean_from_the_stack_with_no_layer": -0.409}, "r2SCAN": {"vacuum_step_hafnia_less_silica_eV": -0.006, "slab_gap_eV": 4.058, "highest_filled_state_shares": {"O": 0.94, "Si": 0.0, "Hf": 0.04, "Gd": 0.02, "Ca": 0.0}, "lowest_empty_state_shares": {"O": 0.51, "Si": 0.27, "Hf": 0.03, "Gd": 0.16, "Ca": 0.04}, "threshold_shift_V": -1.487, "largest_force_left_eV_per_angstrom": 0.115, "dopants": {"Ca": {"effective_coordination_number": 4.3, "oxygen_bond_angstrom": 2.395, "share_of_its_oxygens_on_Si": 0.6, "share_of_its_oxygens_on_Hf": 0.6}, "Gd": {"effective_coordination_number": 5.4, "oxygen_bond_angstrom": 2.282, "share_of_its_oxygens_on_Si": 0.18, "share_of_its_oxygens_on_Hf": 0.82}}, "Si_O_Si_bridges": 44, "oxygens_on_one_Si": 8, "O_O_bonds": 0}, "HSE06_on_that_structure": {"slab_gap_eV": 5.031}, "structure_from_the_learned_potentials": {"cell_angstrom": [10.5, 10.5, 29.0], "elements": "O Si Si O O Si Si O O Si O O Si O O O O O Si O O O O O O O O O Si O O Si O O O Si Si O O O Si O O O Si O O Si O O Si Si Si O Si O O O O Si O O Si Si Si O Si Si O O O O Hf Hf O Hf Hf O O O Hf Hf O O O O O O O O O O Hf O O O Hf Hf Hf O O O O O O Hf O Hf O O O O O O O O O Hf Hf Hf O O O Hf O O O Hf O O Hf Hf Hf O O Hf O O Hf O O Hf O Hf Gd O Ca O O O O O O Gd Gd Gd O Ca O O Gd Gd O", "tags": "1000101111101001001100001010101011101111000010000101110001101010001001101211121122121222121222211212211122211212112222212111111212112122221111221111111111111111111", "positions_angstrom": [[0.175, 0.157, 9.974], [2.773, 7.508, 6.059], [5.548, 6.995, 6.863], [3.584, 1.217, 7.804], [2.868, 0.67, 10.286], [3.217, 6.475, 8.569], [9.35, 5.775, 10.36], [4.552, 5.496, 12.724], [4.91, 9.791, 9.452], [1.406, 7.233, 10.85], [8.317, 2.512, 9.132], [2.497, 7.604, 7.658], [1.822, 3.081, 12.589], [8.548, 8.969, 5.901], [0.393, 4.509, 6.637], [1.752, 10.312, 12.387], [6.854, 7.806, 7.375], [10.115, 5.268, 9.0], [4.139, 0.644, 9.212], [5.724, 8.998, 15.531], [9.142, 8.653, 8.471], [6.147, 5.694, 6.101], [2.276, 0.732, 5.671], [8.913, 0.657, 7.438], [9.083, 4.335, 11.117], [10.33, 0.14, 5.293], [1.066, 2.13, 11.497], [8.212, 4.478, 7.344], [1.392, 0.626, 10.987], [4.796, 1.503, 5.521], [8.042, 6.619, 10.092], [2.027, 4.667, 6.591], [2.795, 6.682, 10.124], [8.887, 9.64, 11.873], [5.057, 1.918, 9.819], [0.05, 9.358, 8.891], [5.349, 3.519, 9.547], [3.549, 2.871, 12.436], [6.777, 0.028, 12.417], [4.154, 9.141, 12.637], [6.69, 4.342, 6.802], [7.545, 0.778, 5.177], [4.416, 7.71, 5.906], [2.776, 3.269, 6.181], [8.002, 0.397, 11.342], [5.593, 3.934, 7.944], [2.401, 5.958, 5.623], [9.656, 5.201, 7.453], [9.346, 6.672, 6.842], [8.326, 1.935, 11.629], [8.824, 0.057, 5.906], [3.694, 4.51, 11.845], [2.591, 9.006, 13.021], [0.915, 8.327, 9.766], [1.202, 10.078, 5.999], [2.55, 5.073, 8.079], [4.798, 6.534, 8.223], [0.079, 6.407, 11.206], [4.168, 4.36, 10.268], [6.364, 1.635, 5.934], [6.618, 3.786, 10.524], [6.475, 1.238, 7.517], [8.121, 3.192, 10.605], [3.366, 1.736, 6.288], [7.773, 1.135, 8.5], [0.888, 9.844, 7.589], [7.746, 9.155, 13.014], [8.456, 7.984, 7.166], [6.737, 3.186, 5.689], [6.832, 7.918, 12.635], [7.58, 0.133, 9.783], [1.851, 8.677, 5.405], [6.196, 5.686, 17.089], [4.492, 2.147, 23.397], [9.948, 4.176, 16.253], [7.765, 3.464, 19.744], [0.996, 8.683, 19.576], [2.741, 0.999, 23.821], [9.691, 1.383, 16.19], [8.278, 9.757, 17.622], [2.739, 10.064, 22.294], [6.244, 10.063, 22.292], [9.944, 7.347, 19.262], [4.492, 3.4, 21.815], [4.811, 1.268, 17.043], [6.244, 8.69, 23.762], [9.742, 8.689, 23.773], [8.003, 8.652, 21.81], [1.897, 7.742, 12.302], [2.74, 6.251, 23.822], [5.972, 9.548, 20.014], [4.492, 0.675, 22.006], [9.739, 4.809, 22.298], [7.991, 5.928, 22.002], [6.243, 0.998, 23.82], [2.148, 0.794, 15.995], [7.695, 8.392, 16.16], [4.491, 7.398, 23.394], [9.657, 6.034, 17.69], [0.984, 8.652, 21.81], [7.994, 3.402, 21.813], [9.741, 10.064, 20.072], [2.786, 9.78, 20.19], [4.483, 5.96, 15.899], [0.991, 0.679, 22.005], [2.738, 4.811, 22.3], [4.49, 5.925, 22.007], [1.16, 3.61, 19.58], [6.006, 2.28, 19.741], [6.243, 3.44, 23.768], [4.825, 4.201, 17.813], [7.994, 0.678, 22.002], [0.702, 9.69, 17.883], [0.917, 5.14, 18.244], [0.99, 3.4, 21.818], [2.737, 8.691, 23.762], [6.242, 6.25, 23.82], [7.994, 2.145, 23.395], [6.242, 4.812, 22.297], [4.247, 8.245, 19.498], [4.493, 8.65, 21.81], [6.318, 4.801, 20.228], [7.528, 7.157, 17.881], [4.069, 10.257, 15.954], [2.424, 7.418, 19.017], [0.618, 2.195, 18.27], [9.718, 4.183, 20.153], [7.993, 7.398, 23.393], [6.676, 3.732, 15.868], [9.737, 3.438, 23.772], [9.767, 0.593, 18.192], [1.106, 2.495, 16.063], [0.988, 7.399, 23.394], [2.806, 4.81, 20.138], [9.738, 6.246, 23.822], [9.742, 10.06, 22.295], [9.741, 0.994, 23.823], [0.989, 5.926, 22.006], [4.551, 3.741, 19.735], [4.966, 6.681, 18.527], [4.104, 9.382, 17.871], [8.414, 3.056, 16.573], [2.741, 3.44, 23.773], [0.991, 2.145, 23.4], [4.611, 0.755, 12.382], [3.086, 2.364, 19.508], [6.352, 8.02, 10.221], [2.554, 8.919, 14.643], [2.045, 4.609, 12.006], [1.266, 2.848, 14.045], [2.581, 3.746, 16.447], [8.323, 2.079, 18.38], [8.46, 9.244, 14.438], [7.987, 8.581, 19.516], [5.238, 7.124, 14.145], [4.579, 3.006, 15.81], [7.987, 4.645, 17.979], [0.524, 9.436, 15.644], [4.534, 1.095, 14.427], [6.981, 6.617, 15.431], [3.024, 5.701, 17.573], [4.505, 0.729, 19.148], [9.715, 7.465, 16.333]]}, "structure_after_r2SCAN": {"cell_angstrom": [10.5, 10.5, 29.0], "elements": "O Si Si O O Si Si O O Si O O Si O O O O O Si O O O O O O O O O Si O O Si O O O Si Si O O O Si O O O Si O O Si O O Si Si Si O Si O O O O Si O O Si Si Si O Si Si O O O O Hf Hf O Hf Hf O O O Hf Hf O O O O O O O O O O Hf O O O Hf Hf Hf O O O O O O Hf O Hf O O O O O O O O O Hf Hf Hf O O O Hf O O O Hf O O Hf Hf Hf O O Hf O O Hf O O Hf O Hf Gd O Ca O O O O O O Gd Gd Gd O Ca O O Gd Gd O", "tags": "1000101111101001001100001010101011101111000010000101110001101010001001101211121122121222121222211212211122211212112222212111111212112122221111221111111111111111111", "positions_angstrom": [[0.068, 0.189, 9.893], [2.773, 7.508, 6.059], [5.548, 6.995, 6.863], [3.584, 1.217, 7.804], [2.79, 0.625, 10.243], [3.217, 6.475, 8.569], [9.277, 5.783, 10.32], [4.39, 5.592, 12.488], [4.848, 9.735, 9.373], [1.347, 7.223, 10.836], [8.306, 2.522, 9.118], [2.497, 7.604, 7.658], [1.61, 3.195, 12.422], [8.548, 8.969, 5.901], [0.393, 4.509, 6.637], [1.476, 10.335, 12.283], [6.854, 7.806, 7.375], [10.115, 5.268, 9.0], [4.085, 0.598, 9.197], [5.384, 9.114, 15.354], [9.142, 8.653, 8.471], [6.147, 5.694, 6.101], [2.276, 0.732, 5.671], [8.913, 0.657, 7.438], [9.02, 4.358, 11.101], [10.33, 0.14, 5.293], [0.978, 2.201, 11.291], [8.212, 4.478, 7.344], [1.283, 0.673, 10.887], [4.796, 1.503, 5.521], [7.955, 6.568, 9.961], [2.027, 4.667, 6.591], [2.748, 6.67, 10.112], [8.775, 9.592, 11.807], [4.996, 1.875, 9.816], [0.05, 9.358, 8.891], [5.311, 3.472, 9.523], [3.348, 2.985, 12.384], [6.696, 0.078, 12.352], [3.925, 9.252, 12.533], [6.69, 4.342, 6.802], [7.545, 0.778, 5.177], [4.416, 7.71, 5.906], [2.776, 3.269, 6.181], [7.952, 0.396, 11.306], [5.593, 3.934, 7.944], [2.401, 5.958, 5.623], [9.656, 5.201, 7.453], [9.346, 6.672, 6.842], [8.343, 1.918, 11.6], [8.824, 0.057, 5.906], [3.532, 4.56, 11.683], [2.368, 9.1, 12.933], [0.947, 8.368, 9.766], [1.202, 10.078, 5.999], [2.55, 5.073, 8.079], [4.798, 6.534, 8.223], [-0.05, 6.503, 11.163], [4.095, 4.317, 10.153], [6.364, 1.635, 5.934], [6.559, 3.707, 10.534], [6.475, 1.238, 7.517], [8.092, 3.182, 10.6], [3.366, 1.736, 6.288], [7.773, 1.135, 8.5], [0.888, 9.844, 7.589], [7.57, 9.142, 12.897], [8.456, 7.984, 7.166], [6.737, 3.186, 5.689], [6.616, 7.96, 12.458], [7.521, 0.144, 9.755], [1.851, 8.677, 5.405], [5.704, 5.762, 16.849], [3.941, 2.234, 23.097], [9.446, 4.216, 16.019], [7.22, 3.542, 19.456], [0.463, 8.768, 19.309], [2.19, 1.086, 23.521], [9.22, 1.452, 15.926], [7.809, 9.826, 17.363], [2.188, 10.152, 21.994], [5.693, 10.15, 21.992], [9.447, 7.426, 19.024], [3.94, 3.487, 21.515], [4.313, 1.385, 16.852], [5.693, 8.778, 23.462], [9.191, 8.777, 23.473], [7.452, 8.739, 21.51], [1.81, 7.732, 12.289], [2.188, 6.339, 23.522], [5.429, 9.646, 19.772], [3.941, 0.763, 21.706], [9.188, 4.897, 21.998], [7.44, 6.015, 21.702], [5.692, 1.086, 23.52], [1.717, 0.929, 15.724], [7.301, 8.417, 15.97], [3.94, 7.485, 23.094], [9.141, 6.068, 17.502], [0.432, 8.739, 21.51], [7.443, 3.489, 21.513], [9.229, 10.162, 19.795], [2.242, 9.876, 19.911], [4.025, 6.035, 15.616], [0.44, 0.766, 21.705], [2.187, 4.898, 22.0], [3.939, 6.012, 21.707], [0.641, 3.711, 19.303], [5.467, 2.404, 19.468], [5.692, 3.527, 23.468], [4.324, 4.328, 17.549], [7.443, 0.766, 21.702], [0.193, 9.781, 17.617], [0.401, 5.232, 17.996], [0.439, 3.488, 21.518], [2.186, 8.778, 23.462], [5.69, 6.337, 23.52], [7.443, 2.233, 23.095], [5.69, 4.899, 21.997], [3.72, 8.33, 19.261], [3.942, 8.738, 21.51], [5.783, 4.896, 19.935], [7.064, 7.188, 17.643], [3.688, 10.336, 15.786], [1.912, 7.539, 18.759], [0.098, 2.284, 18.004], [9.17, 4.29, 19.847], [7.442, 7.485, 23.093], [6.181, 3.794, 15.6], [9.186, 3.525, 23.472], [9.265, 0.678, 17.926], [0.621, 2.582, 15.847], [0.437, 7.486, 23.094], [2.279, 4.931, 19.853], [9.187, 6.333, 23.522], [9.191, 10.147, 21.995], [9.19, 1.082, 23.523], [0.438, 6.014, 21.706], [4.014, 3.865, 19.456], [4.48, 6.813, 18.259], [3.619, 9.455, 17.62], [7.906, 3.117, 16.31], [2.19, 3.528, 23.473], [0.44, 2.232, 23.1], [4.524, 0.838, 12.264], [2.518, 2.516, 19.229], [6.244, 7.963, 10.14], [2.28, 9.017, 14.542], [1.878, 4.691, 11.767], [0.936, 3.008, 13.826], [2.051, 3.842, 16.267], [7.821, 2.146, 18.121], [8.232, 9.25, 14.332], [7.454, 8.664, 19.262], [4.851, 7.24, 13.946], [4.053, 3.102, 15.554], [7.447, 4.69, 17.694], [0.086, 9.538, 15.4], [4.22, 1.144, 14.266], [6.551, 6.673, 15.213], [2.507, 5.832, 17.301], [3.942, 0.835, 18.955], [9.278, 7.482, 16.156]]}, "run_times": ["melt and quench of 2 cells with the learned potential PET-MAD, 64 runs (163 atoms): 2,271 to 5,568 s each on 4 vCPUs (AMD EPYC, Intel Xeon).", "r²SCAN relaxation in VASP, 127 runs (163 atoms): 936 to 10,244 s each on 16 vCPUs (AMD EPYC, Intel Xeon).", "HSE06 single point in VASP, 4 runs (163 atoms): 1,462 to 2,427 s each on 16 vCPUs (AMD EPYC, Intel Xeon)."]}